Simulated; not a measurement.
{"material": "amorphous Sb₃₃Te₃₅Se₃₂", "nominal_atomic_percent": {"Sb": 33.0, "Se": 32.0, "Te": 35.0}, "how_its_cells_were_made": "A learned potential (a NEP) cooled 6 melts of about 100 atoms (starting temperature 1200 K) at 0.7 K/ps, under 0.3 GPa, and another, PET-MAD, annealed them. VASP, in r²SCAN+rVV10 without spin, then relaxed each glass's atoms and volume at 0 K. The melts were cooled under a load, which was chosen to bring six trial glasses near their measured densities. So fast a quench leaves more disorder than a real glass has, and the composition may really crystallise or unmix.", "cell": "Number 1 of 6. One cell's values scatter about the glass's.", "atoms_in_the_cell": {"Sb": 32, "Se": 31, "Te": 34}, "structure": {"method": "A learned potential's quench, last relaxed in r²SCAN+rVV10 by our DFT code.", "cubic_cell_side_angstrom": 14.726, "positions_angstrom": {"Sb": [[2.71, 11.46, 12.35], [13.27, 13.45, 12.71], [1.24, 4.81, 9.45], [6.32, 3.14, 4.29], [13.25, 2.43, 12.76], [14.69, 14.19, 5.72], [1.93, 2.29, 14.22], [12.45, 6.44, 0.21], [8.71, 8.55, 7.97], [14.43, 9.46, 14.08], [9.22, 0.52, 9.11], [5.33, 0.51, 1.35], [1.51, 12.71, 2.04], [4.99, 8.23, 14.14], [5.45, 11.29, 7.56], [9.6, 3.29, 0.56], [3.8, 6.13, 6.85], [1.29, 8.73, 10.07], [8.85, 12.03, 5.06], [7.77, 14.07, 13.16], [1.99, 14.39, 9.24], [10.7, 10.86, 14.6], [8.6, 7.01, 14.4], [7.42, 6.5, 5.2], [12.15, 9.94, 6.8], [9.62, 4.07, 10.79], [2.26, 2.26, 5.12], [5.07, 4.56, 14.19], [13.87, 4.88, 5.47], [4.65, 10.55, 2.65], [12.4, 12.42, 3.29], [12.35, 7.05, 9.19]], "Se": [[11.12, 11.97, 12.29], [9.93, 10.91, 7.83], [4.3, 2.74, 2.12], [11.27, 7.46, 6.71], [6.27, 6.45, 7.59], [3.28, 6.42, 9.49], [13.05, 9.56, 9.3], [8.57, 4.22, 5.35], [3.16, 12.11, 9.77], [8.03, 1.93, 2.54], [3.71, 12.84, 3.45], [0.75, 1.04, 12.23], [14.46, 3.74, 14.63], [6.16, 6.35, 12.55], [3.48, 9.11, 11.59], [7.06, 8.5, 1.2], [0.17, 1.97, 6.69], [12.25, 0.53, 14.29], [10.74, 4.73, 13.07], [3.54, 14.28, 14.41], [0.23, 6.27, 7.48], [5.35, 5.6, 3.94], [7.72, 5.0, 1.07], [3.08, 3.84, 12.48], [12.19, 8.52, 13.16], [10.49, 7.42, 1.57], [3.62, 6.41, 0.62], [13.34, 11.56, 0.51], [0.2, 10.74, 11.68], [6.8, 1.53, 14.03], [9.89, 1.43, 11.41]], "Te": [[3.01, 14.0, 6.63], [11.82, 13.72, 5.85], [10.71, 10.19, 3.84], [14.63, 7.48, 1.87], [12.08, 1.94, 3.07], [13.22, 7.44, 4.24], [3.0, 10.02, 6.83], [14.32, 12.95, 8.73], [6.64, 14.58, 5.13], [0.05, 6.56, 11.45], [2.66, 10.02, 0.67], [7.63, 12.52, 2.48], [11.24, 4.56, 2.54], [0.12, 11.27, 4.15], [5.57, 12.38, 14.03], [5.5, 0.44, 7.55], [7.55, 2.77, 8.34], [6.74, 10.12, 5.31], [12.57, 14.58, 10.12], [3.72, 3.35, 7.4], [9.74, 1.03, 4.31], [3.41, 8.67, 4.47], [4.56, 1.15, 10.94], [9.72, 7.47, 10.41], [1.39, 4.67, 3.87], [7.77, 10.29, 13.42], [6.11, 3.43, 10.63], [11.22, 2.0, 7.46], [6.46, 13.93, 10.45], [0.5, 0.48, 3.01], [12.1, 3.81, 9.36], [9.74, 13.51, 1.03], [6.56, 9.6, 9.65], [8.55, 11.24, 10.88]]}}, "density": {"method": "The volume that VASP's r²SCAN+rVV10 gave after the learned potential's quench.", "known_error": "It was about 4% under the measured density in 32 chalcogenide glasses and films.", "g_per_cm3": 5.55}, "thermal_conductivity": {"method": "Calculated by the harmonic theory of Allen and Feldman, in r²SCAN+rVV10 without spin, by our plane-wave PAW DFT code. That relaxed the cell's atoms again at its volume, to 0.003 eV/Å, and found its force constants by perturbation theory, at 300 eV and Γ. They were interpolated to 4×4×4 wavevectors. The long-ranged forces of the Born charges are left out in this cell, where the filled and empty levels at that k-point, which may be a defect's, lie within 0.5 eV, and the levels there are smeared by 0.05 eV. A mode's diffusivity sums its couplings to the others by the heat flux, and we gave that sum's delta function a Gaussian's standard deviation of 0.3 meV, which is four spacings of the lower half of the modes. The modes have Bose–Einstein statistics, and the structure is frozen at every temperature. Anharmonicity, the long free paths of sound waves, any electrons' heat and a film's interfaces are left out.", "known_error": "It usually reads low, and it failed its check on changes. For about 35 chalcogenide glasses and films at room temperature, it gave a median of about 0.75 of the measured value, and 0.6 to 1.15 for eight in ten. Most bulk selenides read about 0.7, as did Ge₂Sb₂Te₅, the best-measured film, while one laboratory's films and two Te-rich glasses mostly read high. It followed the changes among bulk Ge–Ga–Se glasses, but among like tellurides it did worse than assuming none. Other temperatures are unchecked, and many such glasses soften or crystallise below 600 K.", "cautions": ["Some of these results are doubtful; see the notes after them."], "at_300_k_w_per_m_k": 0.17, "along_x_y_and_z_at_300_k_w_per_m_k": [0.188, 0.161, 0.161], "by_temperature_w_per_m_k": {"100 K": 0.157, "150 K": 0.165, "200 K": 0.168, "250 K": 0.169, "300 K": 0.17, "400 K": 0.171, "500 K": 0.171, "600 K": 0.171}, "notes_on_the_results": {"cautions": ["In this cell, some interpolated modes away from Γ are imaginary, and are left out."]}}, "run_times": ["r²SCAN+rVV10 relaxation, perturbation theory and Allen–Feldman sums in our DFT code (97 atoms): 1,109 s on 16 vCPUs (AMD EPYC)."]}